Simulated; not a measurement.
{"formula": "BaNiIO6", "space_group": "P312", "property": "relaxed structure and formation energy", "method": {"name": "r²SCAN", "program": "dft", "known_error": "On oxides and halides in our tests, it missed measured formation enthalpies by 0.07 eV per atom and volumes by 1% on average. Its competing phases and elements may have used any of our builds. Put on one zero, their energies agreed within 0.13 meV per atom in nine of ten, but about one magnetic run in fifty ended in another state."}, "notes": ["A learned potential took the relaxation's first steps, and DFT finished it. No distortion of lower symmetry was looked for, except any that an order of spins or orbitals brings, so the crystal may be unstable against one.", "The values with spin–orbit coupling rest on a further run, with no atom moved and the spins started along c. All the others leave it out.", "The hull is built from a list of measured and predicted phases of these elements, in the same method. Most of those were relaxed by a learned potential and then loosely by DFT, which in a few left the potential's cell as it was.", "In our tests the cohesive energies of 22 transition metals missed by 0.4 eV per atom on average, and a compound carries its elements' errors in proportion.", "Our list of phases has no other structure of this formula, so none was compared.", "The relaxed crystal is itself among the listed phases, one from the Materials Project.", "r²SCAN can choose the wrong magnetic order, or give one to a crystal that really has none."], "caution": "Some of these results are doubtful; see the notes after them.", "values": {"formation_energy_eV_per_atom": -1.301, "energy_above_hull_meV_per_atom": 0, "cohesive_energy_eV_per_atom": 4.08, "band_gap_eV": 0.59, "gap_is_direct": false, "least_direct_gap_eV": 0.74, "density_g_per_cm3": 5.29, "volume_Å3_per_atom": 14.62, "magnetic_order": "ferromagnetic", "kind_of_order_is_decided_in_this_method": false, "net_moment_μB_per_formula_unit": 1.0, "formation_energy_with_spin_orbit_eV_per_atom": -1.292, "band_gap_with_spin_orbit_eV": 0.59, "dimensions_of_bonding": 3, "is_polar": false, "nearest_neighbours_Å": {"I–O": 1.89, "Ni–O": 1.96, "Ba–O": 2.68}, "neighbours": {"Ba": "6 O at 2.68 Å [BaO₆ octahedron, angles 78 to 103°]", "Ni": "6 O at 1.96 Å [NiO₆ octahedron, angles 78 to 98°]", "I": "6 O at 1.89 Å [IO₆ octahedron, angles 82 to 98°]", "O": "1 I at 1.89 Å, 1 Ni at 1.96 Å (I–O–Ni 100°) and 1 Ba at 2.68 Å"}, "lowest_mixture_of_other_formulas": [{"formula": "Ba(IO3)2", "space_group": "C2/c", "share_of_atoms": 0.375, "formation_energy_eV_per_atom": -1.139, "structure_is_from": "the Materials Project"}, {"formula": "Ni2O3", "space_group": "R-3c", "share_of_atoms": 0.278, "formation_energy_eV_per_atom": -1.069, "structure_is_by_analogy": true}, {"formula": "Ba5I2O12", "space_group": "Pnma", "share_of_atoms": 0.264, "formation_energy_eV_per_atom": -2.07, "structure_is_from": "the Materials Project"}, {"formula": "O2", "space_group": "C2/m", "share_of_atoms": 0.083, "formation_energy_eV_per_atom": -0.028, "structure_is_from": "the Materials Project"}], "energy_above_that_mixture_meV_per_atom": -28}, "structure": {"cell": {"a": 5.107, "c": 5.823}, "sites": [["Ba", "1a", 0, 0, 0], ["Ni", "1d", "1/3", "2/3", 0.5], ["I", "1f", "2/3", "1/3", 0.5], ["O", "6l", 0.3866, 0.0098, 0.6849]], "relaxed_in": "r²SCAN", "before_relaxation": {"source": "a calculated one from the Materials Project", "space_group": "P312", "cell": {"a": 5.116, "c": 5.838}, "sites": [["Ba", "1a", 0, 0, 0], ["Ni", "1d", "1/3", "2/3", 0.5], ["I", "1f", "2/3", "1/3", 0.5], ["O", "6l", 0.3895, 0.0107, 0.6845]]}}, "notes_on_the_results": {"notes": ["Through its 6 O, Ba shares corners with 6 Ni and 6 I. Through its 6 O, Ni shares edges with 3 I, and corners with 6 Ba. Through its 6 O, I shares edges with 3 Ni, and corners with 6 Ba.", "The formation energy is relative to bcc Ba, ferromagnetic fcc Ni, solid I₂ and O₂ molecules.", "The magnetic order is undecided, since the lowest states are too close to rank with confidence.", "A distortion to a lower symmetry strains the crystal by up to 1.7% and shifts atoms by up to 0.07 Å, which is averaged out in the structure that is given. Before that averaging, Ni has 6 O (2 at 1.86, 2 at 1.97 and 2 at 2.04 Å).", "The band gap is indirect, from Γ to a point near k = (0.43, −0.13, 0.37). Both edges of the gap belong to the majority spin. The least direct gap within one spin lies at a point near k = (0.36, −0.18, 0.34). Here k is in the reciprocal axes of the conventional cell.", "Without a U, the gap in r²SCAN of a compound with moments on an open d shell can be several times too narrow."]}, "run_times": {"relaxation_and_ground_state": ["The learned potential PET-OMat, first guess at the structure, which DFT may not use (9 atoms): 10 s on 4 vCPUs (AMD EPYC).", "r²SCAN single point, 14 runs: from 11 s (9 atoms, 150 k-points, light settings) to 27 s (18 atoms, 54 k-points, spin-polarised, light settings) on 4 vCPUs (Intel Xeon), summing to 4.6 min.", "r²SCAN single point, 9 runs (spin-polarised): from 9 s (18 atoms, 72 k-points, light settings) to 51 s (36 atoms, 48 k-points, light settings) on 16 vCPUs, summing to 4.0 min.", "r²SCAN relaxation, 2 runs (9 atoms, spin-polarised): 19 s (7×7×7 k-mesh, 5 steps) and 46 s (300 k-points, 10 steps) on 16 vCPUs (Intel Xeon).", "r²SCAN single point with band energies, 3 runs (9 atoms, 300 k-points, spin-polarised): from 23 s (bands at 260 k-points) to 27 s (bands at 31 k-points) on 16 vCPUs, summing to 75 s.", "r²SCAN single point with band energies (9 atoms, 90 k-points, bands at 20 k-points, spin-polarised): 30 s on 4 vCPUs (Intel Xeon).", "r²SCAN+SOC single point with band energies (9 atoms, 90 k-points, bands at 20 k-points): 28 s on 16 vCPUs (Intel Xeon).", "Together these used 2.2 vCPU-hours."]}}